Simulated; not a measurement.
{"formula": "ZrNiSn", "space_group": "F-43m", "property": "the band gap as a Kohn–Sham gap plus an explicit derivative discontinuity", "method": {"name": "the GLLB-SC potential, starting from the crystal as relaxed in r²SCAN", "program": "GPAW 26.7.0", "run_in": "GLLB-SC", "in_general": "Kuisma and colleagues' potential (2010) models exact exchange, and jumps when an electron is added. It runs self-consistently on the ground state's structure, in any antiferromagnetic order, without spin–orbit coupling. Against measured gaps (Tran and Blaha's list, 2017), at measured cells, ours err by 0.35 eV without bias for 29 common s–p semiconductors. They average 0.8 eV too high for 19 wide-gap insulators, and 0.9 too low for four copper(I) compounds. GPAW gives the levels and the discontinuity, and our own scripts find the band edges. Any check in JDFTx uses pseudopotentials from an atomic solver of our own, since it can't read GPAW's files."}, "structure": {"cell": {"a": 6.114}, "sites": [["Zr", "4a", 0, 0, 0], ["Ni", "4c", 0.25, 0.25, 0.25], ["Sn", "4b", 0.5, 0.5, 0.5]], "relaxed_in": "r²SCAN", "starting_structure": "a calculated one from the Materials Project"}, "values": {"band_gap_in_GLLB-SC_in_eV": 0.54, "excess_of_the_least_direct_gap_over_the_band_gap_in_GLLB-SC_in_eV": 0.48}, "notes_on_the_results": {"notes": ["Band gap in GLLB-SC, by GPAW, on the structure that r²SCAN gave: 0.54 eV, indirect, from Γ to X. The least direct gap is 1.02 eV, at X.", "The Kohn–Sham levels lie 0.37 eV apart, and the derivative discontinuity raises the empty ones by 0.17 eV.", "Band gap in r²SCAN itself, by our DFT code in the ground state: 0.61 eV, indirect, from Γ to X."]}, "run_times": {"this_calculation": ["GPAW, GLLB-SC ground state and band-edge search (3 atoms, 7×7×7 k-mesh): 29 s on 16 vCPUs (AMD EPYC)."]}}